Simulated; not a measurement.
{"formula": "NbGaSi", "space_group": "Cmcm", "property": "plasma frequency and Fermi velocity", "method": {"name": "r²SCAN", "program": "The DFT code and BoltzTraP2 26.3.1", "known_error": "In our tests on 28 metals, its plasma frequencies missed the measured ones by 13% in the median and were mostly too high, most of all in the magnets Fe and FeSn, at 1.7 and 2.6 times the measured."}, "notes": ["BoltzTraP2 interpolated the bands from 980 irreducible k-points. The sums over the Fermi surface are at 300 K, without spin–orbit coupling. The plasma frequency is Drude's, unscreened. All electrons are taken to have one mean free path λ, which isn't calculated. Correlations that make electrons heavier are left out."], "structure": {"cell": {"a": 3.605, "b": 14.103, "c": 3.635}, "sites": [["Nb", "4c", 0, 0.0964, 0.25], ["Ga", "4c", 0, 0.7496, 0.25], ["Si", "4c", 0, 0.4423, 0.25]], "relaxed_in": "r²SCAN", "starting_structure": "a calculated one from the Alexandria database"}, "values": {"plasma_frequency_eV": 3.33, "rms_fermi_velocity_1e5_m_per_s": 5.51, "resistivity_times_mean_free_path_1e-16_ohm_m2": 25.2, "lowest_plasma_frequency_eV": 2.58, "highest_plasma_frequency_eV": 4.16, "resistivity_times_mean_free_path_along_best_axis_1e-16_ohm_m2": 16.6, "resistivity_times_mean_free_path_along_worst_axis_1e-16_ohm_m2": 40.5}, "ground_state": {"method": "r²SCAN", "program": "dft", "energy_above_hull_meV_per_atom": 0, "magnetic_order": "none"}, "notes_on_the_results": {"notes": ["The plasma frequency is 4.16 eV along a, 3.03 along c and 2.58 along b, with a root mean square of 3.33. On their own k-mesh, these sums have 0.21 states per eV and atom at the Fermi level.", "The resistivity times λ is 16.6 × 10⁻¹⁶ Ω m² along a, 29.3 along c and 40.5 along b, with a harmonic mean of 25.2."]}, "run_times": {"this_property": ["r²SCAN single point with band energies, 3 runs (6 atoms, 540 k-points): from 15 s (bands at 152 k-points) to 20 s (bands at 320 k-points) on 4 vCPUs (AMD EPYC), summing to 55 s.", "r²SCAN single point with band energies, 2 runs (6 atoms, 540 k-points): 8 s (bands at 369 k-points) and 10 s (bands at 980 k-points) on 16 vCPUs (AMD EPYC).", "BoltzTraP2, band interpolation and Boltzmann transport, 3 runs (6 atoms, 4 bands): from 5 s (152 irreducible k-points) to 7 s (369 irreducible k-points) on 4 vCPUs (Intel Xeon), summing to 18 s.", "Together these used 9.7 vCPU-minutes."]}}